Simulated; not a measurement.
{"material": "Zr₅Pb₃ on AlN(000-1)", "family": "contacts to nitride semiconductors", "design": {"semiconductor": "AlN", "face": "(000-1)", "contact": "Zr5Pb3"}, "name": "Zr₅Pb₃ on AlN(000-1)", "semiconductor": "AlN", "semiconductor_face": "(000-1)", "contact": "Zr5Pb3", "contact_structure": "relaxed from COD 1522609", "contact_space_group": "P6_3/mcm", "spin": "none, so any magnetic order is left out", "terminating_element": null, "segregated_element": null, "method": "Periodic cells of alternating semiconductor and contact, each with two interfaces and its own orientation of the contact, which takes the strain. The learned potential PET-MAD chose each cell's endings and arrangement. Our DFT code then relaxed all but the semiconductor's middle in r²SCAN (with that build's own PAW datasets, at 510 eV). That build's own runs of the bulk crystals set its energies and levels against tables of the crystals' lattices, energies of formation and HSE06 band edges. Those tables and the comparison with measurements were made beforehand, with older builds of our DFT code. The potential searched the cell twice, on slabs with 6 and with 12 Å of the contact, and the first structure was kept unless the second was over 0.02 J/m² lower by that potential. A barrier joins r²SCAN's Fermi level to the bulk's HSE06 band edges through the electrostatic potential in that middle, with spin–orbit coupling in the valence edge. It is the named face's, and the interface energy is the mean of that face's and the opposite one's. The interface energy is against the bulk semiconductor and the strained contact, whose strain energy is the learned potential's, at the chemical potentials given, which are in the middle of any range that is left free, and against the pure element for any added atoms. That with no reservoir has each cell at the potentials that favour it least, of those that the two crystals allow. A relaxation has settled once its forces are under 0.12 eV/Å and the next step promises under 0.03 eV, or once they are under 0.35 eV/Å and two steps have gained under 0.03 eV.", "check_against_measurements": {"summary": "This method failed its comparison with measurements on such contacts. Against published electron barriers of 13 contacts on GaN and AlN, it was 1.16 eV off (root mean square), though studies of n-type and p-type layers differ by more than that among themselves. Within one study, the difference between two contacts was 1.00 eV off, which is worse than the 0.42 eV of predicting none. AlGaN₂, BN, most compounds and interface energies are unchecked. That comparison came before the search was made to favour stoichiometric faces, and a rerun of most of its cases was still worse than predicting none. The calculated gaps of GaN and AlN are 3.15 and 5.61 eV, against a measured 3.43 (Liu et al., MRS Proceedings) and 6.02 (Physical Review B 82, 075208, 2010). So these values are this method's, and aren't known to be a real contact's.", "properties": {}}, "notes": ["with one cell, the barrier is that of the arrangement found, and another search could give a different one", "on this polar face the barrier is rough, as the potential's slope in the semiconductor's middle is followed in a straight line to the face", "every interface is clean and at 0 K; the search lets the outer 3 to 4 Å of each crystal mix, which for a reactive metal can take up most or all of the contact, as that may be only 11 Å thick", "the search is short and can miss the lowest arrangement, and the barriers have no image lowering or band bending", "the k-mesh is shifted to leave out the zone's centre, so states at a band's very edge aren't sampled; a negative barrier means that the Fermi level lies in the band, and its size is rough", "VASP supplied the band edges' small steps from the k-mesh to the true extrema, and the spin–orbit shift", "in choosing the cells, any more or less N than a stoichiometric face has was priced at whichever end of the semiconductor's range of chemical potentials favours it least", "the search could add or remove outer atoms, so the element that meets the contact needn't be the one that usually ends this face"], "electron_barrier_eV": 2.22, "hole_barrier_eV": 3.39, "hse06_band_gap_eV": 5.61, "interface_energy_J_per_m2": 1.58, "interface_energy_with_no_reservoir_J_per_m2": 1.63, "values_are": "means over the cells", "cells_without_a_result": 0, "barrier_standard_error_eV": 0.27, "barrier_standard_error_is": "from the 0.27 eV by which such a contact's cells usually scatter", "chemical_potentials_against_the_elements_eV": {"Al": -1.63, "N": -1.63, "Zr": -0.31, "Pb": -0.51}, "cells": [{"contact_face": "(0001)", "contact_strains_percent": [-4.7, -4.7], "area_angstrom2": 58.5, "formula": "Al63N63Pb15Zr24", "electron_barrier_eV": 2.22, "hole_barrier_eV": 3.39, "interface_energy_J_per_m2": 1.58, "rough_electron_barrier_at_the_opposite_face_eV": 2.26, "k_mesh": [4, 4, 1], "largest_force_eV_per_angstrom": 0.109, "relaxation_settled": true, "thickest_mixed_layer_angstrom": 0.0, "contact_atoms": 39, "contact_atoms_over_3.6_angstrom_from_the_semiconductors": 25, "structure_from_the_learned_potential": {"lattice_angstrom": [[6.212, 5.38, 0.0], [-7.765, 2.69, 0.0], [-0.027, -1.723, 38.265]], "species": ["Zr", "Zr", "Zr", "Pb", "Pb", "Pb", "Zr", "Zr", "Pb", "Pb", "Zr", "Zr", "Zr", "Al", "Al", "Al", "Al", "Al", "Al", "Al", "N", "N", "N", "N", "N", "N", "N", "Al", "Al", "Al", "Al", "Al", "Al", "Al", "N", "N", "N", "N", "N", "N", "N", "Al", "Al", "Al", "Al", "Al", "Al", "Al", "N", "N", "N", "N", "N", "N", "N", "Al", "Al", "Al", "Al", "Al", "Al", "Al", "N", "N", "N", "N", "N", "N", "N", "Al", "Al", "Al", "Al", "Al", "Al", "Al", "N", "N", "N", "N", "N", "N", "N", "Al", "Al", "Al", "Al", "Al", "Al", "Al", "N", "N", "N", "N", "N", "N", "N", "Al", "Al", "Al", "Al", "Al", "Al", "Al", "N", "N", "N", "N", "N", "N", "N", "Al", "Al", "Al", "Al", "Al", "Al", "Al", "N", "N", "N", "N", "N", "N", "N", "Al", "Al", "Al", "Al", "Al", "Al", "Al", "N", "N", "N", "N", "N", "N", "N", "Zr", "Zr", "Zr", "Zr", "Pb", "Pb", "Pb", "Pb", "Zr", "Zr", "Pb", "Zr", "Pb", "Zr", "Pb", "Zr", "Zr", "Zr", "Zr", "Pb", "Pb", "Pb", "Zr", "Zr", "Zr", "Zr"], "cartesian_positions_angstrom": [[-1.427, 4.072, -15.608], [1.833, 4.664, -15.592], [-0.338, 7.195, -15.473], [-3.099, 6.429, -15.371], [-3.67, 2.082, -15.357], [0.623, 2.033, -15.232], [-1.448, 0.84, -13.381], [1.49, 6.356, -12.666], [-2.89, 3.477, -12.671], [3.048, 3.804, -12.665], [0.073, 3.588, -12.661], [-6.06, 3.609, -12.64], [-1.585, 6.22, -12.634], [-0.034, 0.054, -10.402], [0.001, 5.392, -10.318], [1.575, 2.713, -10.216], [-1.566, 2.659, -10.203], [-4.641, 2.686, -10.203], [3.146, 5.37, -10.199], [-3.13, 5.346, -10.123], [-1.568, 6.3, -9.754], [-0.007, 3.591, -9.717], [-6.214, 3.592, -9.723], [1.569, 6.261, -9.704], [-1.543, 0.89, -9.63], [3.112, 3.586, -9.583], [-3.104, 3.566, -9.579], [-1.551, 6.289, -7.774], [-0.004, 3.588, -7.753], [-6.22, 3.585, -7.76], [1.556, 6.273, -7.745], [-1.544, 0.891, -7.716], [3.105, 3.59, -7.682], [-3.102, 3.578, -7.678], [-0.004, 5.382, -7.214], [1.542, 2.684, -7.187], [-1.544, 8.063, -7.186], [-4.673, 2.685, -7.185], [-3.09, 5.386, -7.174], [-1.538, 2.686, -7.167], [3.103, 5.39, -7.164], [-4.666, 2.687, -5.258], [-3.096, 5.384, -5.252], [-1.545, 2.688, -5.251], [-0.001, 5.38, -5.272], [0.005, -0.004, -5.262], [1.547, 2.686, -5.259], [3.105, 5.385, -5.249], [-6.214, 3.586, -4.69], [3.105, 3.584, -4.699], [-3.108, 3.584, -4.7], [-1.548, 6.276, -4.691], [-1.549, 0.894, -4.691], [0.002, 3.591, -4.693], [1.548, 6.275, -4.694], [-6.212, 3.586, -2.781], [3.106, 3.586, -2.781], [-3.106, 3.586, -2.781], [-1.553, 6.276, -2.781], [-1.553, 0.897, -2.781], [0.0, 3.586, -2.781], [1.553, 6.276, -2.781], [-4.659, 2.69, -2.193], [-3.106, 5.38, -2.193], [-1.553, 2.69, -2.193], [0.0, 5.38, -2.193], [0.0, 0.0, -2.193], [1.553, 2.69, -2.193], [3.106, 5.38, -2.193], [-4.659, 2.69, -0.294], [-3.106, 5.38, -0.294], [-1.553, 2.69, -0.294], [0.0, 5.38, -0.294], [0.0, 0.0, -0.294], [1.553, 2.69, -0.294], [3.106, 5.38, -0.294], [-6.212, 3.586, 0.294], [3.106, 3.586, 0.294], [-3.106, 3.586, 0.294], [-1.553, 6.276, 0.294], [-1.553, 0.897, 0.294], [0.0, 3.586, 0.294], [1.553, 6.276, 0.294], [-6.212, 3.586, 2.193], [3.106, 3.586, 2.193], [-3.106, 3.586, 2.193], [-1.553, 6.276, 2.193], [-1.553, 0.897, 2.193], [0.0, 3.586, 2.193], [1.553, 6.276, 2.193], [-4.659, 2.69, 2.781], [-3.106, 5.38, 2.781], [-1.553, 2.69, 2.781], [0.0, 5.38, 2.781], [0.0, 0.0, 2.781], [1.553, 2.69, 2.781], [3.106, 5.38, 2.781], [-4.658, 2.69, 4.671], [-3.11, 5.373, 4.671], [-1.554, 2.691, 4.668], [0.003, 5.38, 4.668], [0.009, -0.001, 4.671], [1.553, 2.688, 4.668], [3.104, 5.387, 4.671], [-6.202, 3.589, 5.3], [3.1, 3.591, 5.271], [-3.108, 3.576, 5.299], [-1.555, 6.268, 5.27], [-1.546, 0.898, 5.27], [0.0, 3.586, 5.285], [1.546, 6.282, 5.299], [-1.566, 6.258, 7.14], [-1.53, 0.894, 7.14], [3.096, 3.607, 7.141], [-0.0, 3.586, 7.162], [-3.12, 3.561, 7.189], [1.538, 6.302, 7.188], [-6.182, 3.586, 7.19], [3.114, 5.41, 7.742], [-1.531, 8.047, 7.742], [-3.136, 5.372, 7.742], [1.554, 2.712, 7.799], [-1.535, 2.676, 7.799], [-0.02, 5.37, 7.799], [-4.658, 2.689, 7.891], [-1.48, 8.024, 9.592], [3.11, 5.464, 9.592], [-3.182, 5.342, 9.592], [-1.546, 2.616, 9.664], [-0.065, 5.412, 9.665], [1.616, 2.73, 9.666], [-4.658, 2.69, 9.864], [-1.665, 6.22, 10.287], [-1.448, 0.827, 10.288], [3.114, 3.712, 10.288], [-6.259, 3.647, 10.327], [1.523, 6.205, 10.327], [-3.028, 3.596, 10.327], [0.001, 3.586, 10.472], [4.66, 4.484, 11.879], [-1.776, 4.285, 12.042], [1.494, 4.776, 12.045], [0.283, 1.697, 12.047], [-0.541, 6.663, 13.504], [-4.824, 5.206, 13.508], [-2.395, 1.583, 13.51], [0.007, 3.584, 14.54], [-4.665, 2.684, 14.975], [4.662, 4.487, 15.076], [-3.124, 4.644, 16.692], [-0.384, 5.509, 16.977], [-7.125, 3.044, 16.711], [-1.478, 2.294, 16.976], [2.478, 5.753, 16.701], [1.852, 2.95, 16.984], [4.663, 4.475, 18.242], [-4.658, 2.684, 18.252], [-1.834, 4.225, 19.776], [-0.597, 6.813, 19.834], [-4.639, 5.17, 19.815], [-2.516, 1.433, 19.811], [0.366, 1.633, 19.842], [1.483, 4.839, 19.786], [-4.679, 2.69, 21.48], [4.676, 4.502, 21.35]]}, "structure_relaxed_in_r2scan": {"lattice_angstrom": [[6.212, 5.38, 0.0], [-7.765, 2.69, 0.0], [0.013, -1.72, 38.24]], "species": ["Zr", "Zr", "Zr", "Pb", "Pb", "Pb", "Zr", "Zr", "Pb", "Pb", "Zr", "Zr", "Zr", "Al", "Al", "Al", "Al", "Al", "Al", "Al", "N", "N", "N", "N", "N", "N", "N", "Al", "Al", "Al", "Al", "Al", "Al", "Al", "N", "N", "N", "N", "N", "N", "N", "Al", "Al", "Al", "Al", "Al", "Al", "Al", "N", "N", "N", "N", "N", "N", "N", "Al", "Al", "Al", "Al", "Al", "Al", "Al", "N", "N", "N", "N", "N", "N", "N", "Al", "Al", "Al", "Al", "Al", "Al", "Al", "N", "N", "N", "N", "N", "N", "N", "Al", "Al", "Al", "Al", "Al", "Al", "Al", "N", "N", "N", "N", "N", "N", "N", "Al", "Al", "Al", "Al", "Al", "Al", "Al", "N", "N", "N", "N", "N", "N", "N", "Al", "Al", "Al", "Al", "Al", "Al", "Al", "N", "N", "N", "N", "N", "N", "N", "Al", "Al", "Al", "Al", "Al", "Al", "Al", "N", "N", "N", "N", "N", "N", "N", "Zr", "Zr", "Zr", "Zr", "Pb", "Pb", "Pb", "Pb", "Zr", "Zr", "Pb", "Zr", "Pb", "Zr", "Pb", "Zr", "Zr", "Zr", "Zr", "Pb", "Pb", "Pb", "Zr", "Zr", "Zr", "Zr"], "cartesian_positions_angstrom": [[-1.436, 4.076, -15.711], [1.891, 4.656, -15.608], [-0.364, 7.205, -15.62], [-3.098, 6.412, -15.437], [-3.703, 2.106, -15.424], [0.614, 2.063, -15.398], [-1.432, 0.879, -13.453], [1.498, 6.397, -12.793], [-2.847, 3.495, -12.743], [3.087, 3.831, -12.7], [0.124, 3.623, -12.788], [-6.062, 3.579, -12.876], [-1.563, 6.271, -12.725], [0.022, 0.076, -10.407], [0.025, 5.401, -10.354], [1.56, 2.683, -10.269], [-1.559, 2.661, -10.273], [-4.703, 2.681, -10.264], [3.134, 5.369, -10.232], [-3.126, 5.338, -10.175], [-1.569, 6.3, -9.76], [-0.008, 3.597, -9.705], [-6.221, 3.603, -9.623], [1.575, 6.266, -9.662], [-1.539, 0.888, -9.653], [3.109, 3.573, -9.606], [-3.12, 3.553, -9.62], [-1.552, 6.29, -7.81], [-0.002, 3.591, -7.785], [-6.218, 3.589, -7.743], [1.559, 6.276, -7.761], [-1.542, 0.891, -7.762], [3.102, 3.585, -7.725], [-3.108, 3.571, -7.736], [-0.008, 5.386, -7.198], [1.541, 2.696, -7.159], [-1.552, 8.059, -7.167], [-4.665, 2.685, -7.156], [-3.091, 5.38, -7.177], [-1.542, 2.686, -7.17], [3.11, 5.384, -7.16], [-4.662, 2.688, -5.264], [-3.098, 5.379, -5.274], [-1.547, 2.688, -5.271], [-0.004, 5.381, -5.285], [-0.0, -0.006, -5.27], [1.548, 2.693, -5.265], [3.107, 5.383, -5.265], [-6.215, 3.588, -4.678], [3.11, 3.585, -4.683], [-3.105, 3.585, -4.683], [-1.55, 6.274, -4.678], [-1.551, 0.896, -4.678], [-0.001, 3.592, -4.679], [1.549, 6.274, -4.68], [-6.212, 3.586, -2.781], [3.106, 3.586, -2.781], [-3.106, 3.586, -2.781], [-1.553, 6.276, -2.781], [-1.553, 0.897, -2.781], [0.0, 3.586, -2.781], [1.553, 6.276, -2.781], [-4.659, 2.69, -2.193], [-3.106, 5.38, -2.193], [-1.553, 2.69, -2.193], [0.0, 5.38, -2.193], [0.0, 0.0, -2.193], [1.553, 2.69, -2.193], [3.106, 5.38, -2.193], [-4.659, 2.69, -0.294], [-3.106, 5.38, -0.294], [-1.553, 2.69, -0.294], [0.0, 5.38, -0.294], [0.0, 0.0, -0.294], [1.553, 2.69, -0.294], [3.106, 5.38, -0.294], [-6.212, 3.586, 0.294], [3.106, 3.586, 0.294], [-3.106, 3.586, 0.294], [-1.553, 6.276, 0.294], [-1.553, 0.897, 0.294], [0.0, 3.586, 0.294], [1.553, 6.276, 0.294], [-6.212, 3.586, 2.193], [3.106, 3.586, 2.193], [-3.106, 3.586, 2.193], [-1.553, 6.276, 2.193], [-1.553, 0.897, 2.193], [0.0, 3.586, 2.193], [1.553, 6.276, 2.193], [-4.659, 2.69, 2.781], [-3.106, 5.38, 2.781], [-1.553, 2.69, 2.781], [0.0, 5.38, 2.781], [0.0, 0.0, 2.781], [1.553, 2.69, 2.781], [3.106, 5.38, 2.781], [-4.659, 2.69, 4.681], [-3.111, 5.372, 4.683], [-1.554, 2.691, 4.677], [0.002, 5.38, 4.677], [0.009, -0.0, 4.683], [1.553, 2.689, 4.677], [3.102, 5.389, 4.683], [-6.201, 3.592, 5.283], [3.1, 3.593, 5.257], [-3.107, 3.575, 5.284], [-1.555, 6.268, 5.256], [-1.545, 0.9, 5.256], [0.0, 3.587, 5.269], [1.544, 6.284, 5.284], [-1.564, 6.256, 7.146], [-1.528, 0.898, 7.146], [3.093, 3.608, 7.148], [0.001, 3.587, 7.162], [-3.119, 3.561, 7.195], [1.537, 6.3, 7.195], [-6.183, 3.59, 7.193], [3.116, 5.412, 7.709], [-1.53, 8.046, 7.707], [-3.137, 5.374, 7.708], [1.552, 2.712, 7.77], [-1.533, 2.682, 7.767], [-0.018, 5.368, 7.768], [-4.66, 2.69, 7.851], [-1.49, 8.012, 9.579], [3.129, 5.466, 9.583], [-3.189, 5.357, 9.581], [-1.536, 2.624, 9.658], [-0.067, 5.398, 9.66], [1.602, 2.737, 9.662], [-4.66, 2.691, 9.855], [-1.66, 6.22, 10.222], [-1.445, 0.833, 10.22], [3.109, 3.711, 10.22], [-6.26, 3.641, 10.268], [1.528, 6.21, 10.264], [-3.036, 3.599, 10.262], [-0.001, 3.588, 10.397], [4.664, 4.474, 11.886], [-1.823, 4.29, 12.009], [1.531, 4.806, 12.004], [0.278, 1.67, 12.008], [-0.532, 6.64, 13.482], [-4.805, 5.179, 13.437], [-2.455, 1.579, 13.417], [0.024, 3.558, 14.505], [-4.684, 2.692, 14.898], [4.67, 4.521, 15.014], [-3.081, 4.66, 16.559], [-0.385, 5.549, 16.923], [-7.134, 3.107, 16.617], [-1.502, 2.297, 16.941], [2.451, 5.747, 16.592], [1.886, 2.962, 16.962], [4.658, 4.49, 18.112], [-4.643, 2.71, 18.13], [-1.85, 4.254, 19.697], [-0.601, 6.834, 19.721], [-4.645, 5.202, 19.734], [-2.48, 1.45, 19.706], [0.38, 1.674, 19.774], [1.503, 4.883, 19.738], [-4.632, 2.698, 21.322], [4.668, 4.511, 21.249]]}}], "run_times": ["structure search with the learned potential PET-MAD (174 atoms): 912 s on 16 vCPUs (AMD EPYC).", "structure search with the learned potential PET-MAD (165 atoms): 1,255 s on 16 vCPUs (AMD EPYC).", "r²SCAN relaxation of a contact's cell in our DFT code (165 atoms): 213 s on 16 vCPUs (AMD EPYC).", "r²SCAN single point of a contact's cell in our DFT code (165 atoms): 158 s on 16 vCPUs (Intel Xeon).", "r²SCAN single point of the bulk semiconductor in our DFT code (4 atoms): 5 s on 16 vCPUs (Intel Xeon).", "r²SCAN single points of the bulk references in our DFT code, 4 runs (1 to 16 atoms): 3 to 49 s each on 8 vCPUs (AMD EPYC).", "r²SCAN single points of the bulk references in our DFT code, 2 runs (1 to 2 atoms): 4 to 7 s each on 16 vCPUs (AMD EPYC)."]}